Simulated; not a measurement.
{"series": "The antiphase boundary on (1 0 0), with a shift of 1/2[0 1 1] in L1₀ crystals", "what_changes": "the crystal", "about": "These values are gathered from the members' own records, and the series may have further members that aren't given here. A pair of members is compared in the methods that have both. The methods disagree on it if two put it in opposite orders, each by more than any stated margin, and it's otherwise too close to tell if one is within that margin. Signs are counted likewise. A percentage is null where the mean size is within the margin. Agreement between methods doesn't show that they're right.", "quantities": [{"quantity": "the fault's energy, in mJ/m²", "methods_and_checks": [{"for": ["TiAl", "CuAu"], "about": "r²SCAN relaxed a member in the DFT code, with plane waves and PAW, and any other functional is a single point on that structure, scaled to its own volume but for HSE06 and TASK. This method missed its check against measurements. On 15 faults in eight ordered metals the median error was 41% (57 mJ/m²), 13 were too high, seven of them twofold or more, and only 52 of 75 pairs were in the right order."}, {"for": ["FeNi", "FePd", "FePt", "CoPt"], "about": "This method missed its check against measurements. On 15 faults in eight ordered metals the median error was 41% (57 mJ/m²), 13 were too high, seven of them twofold or more, and only 52 of 75 pairs were in the right order."}], "members": [{"member": "TiAl", "note": "For 2 of the structures r²SCAN's search found a state with moments on most atoms of an element, of up to 0.7 μB, and up to 2.4 meV an atom lower. The host isn't a magnet, so that was taken as the functional's error, and the state without spin is given.", "r2SCAN": 376.0, "PBEsol": 314.0, "RPBE": 304.0, "LDA": 325.0}, {"member": "FeNi"}, {"member": "FePd"}, {"member": "FePt"}, {"member": "CoPt"}, {"member": "CuAu", "r2SCAN": 78.1, "PBEsol": 74.4, "RPBE": 60.9, "LDA": 82.2}]}]}